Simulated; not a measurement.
{"formula": "KVOCl4", "space_group": "C2", "property": "orbital make-up of the electronic states", "method": {"name": "r²SCAN+rVV10, with Löwdin's projections of the states", "program": "our DFT code", "known_error": "In our tests on 61 crystals, our DFT code and VASP agreed within 0.05 eV on a centre and 1 point on a share nine times in ten, but another choice of orbitals often changes a share by 10 to 60% of itself, and typically moves a centre by 0.1 eV, or by 0.3 for an early metal's d and 0.7 for a metal's p."}, "notes": ["Our DFT code projects the states on free atoms' orbitals, made orthogonal by Löwdin's method, and our own script averages over energy, so counts and shares are approximate.", "A shell's centre is the mean energy of the middle 80% of its filled states, over all its element's atoms, and its marks are the means around their 10% and 90% points. Its count includes its share of the bonds, so a formally empty shell has one too.", "What a shell has below the lowest energy that is counted, as in the 2s bands of N, O and F, is left out, so its count can be short.", "Energies are from the valence-band top, and states are counted down to −12 eV, or −17 for K 3p. A shell may have gaps between its marks, so its centre is a mean and needn't be a level. Weight in a distant band can pull a mark far out, and the centre too.", "The shares of the highest filled and the lowest empty state are means over any states that are degenerate with them. Those within 0.3 eV can differ, since a flatter band nearby can outweigh that state.", "The rest of the states lies in shells that aren't named, such as most elements' outer s, or in no orbital, as between the atoms. Most metals' empty p shells aren't projected on, so their neighbours' counts and shares take in part of that weight.", "The remaining notes are on the crystal's structure and ground state.", "The gap of a halide in r²SCAN+rVV10 is typically 25 to 35% too narrow, by our tests."], "caution": "The crystal's structure or ground state is in some doubt; see the notes after the results.", "values": {"filled_shells": {"K 3p": {"electrons_per_atom": 6.0, "centre_eV": -11.39, "lower_mark_eV": -11.4, "upper_mark_eV": -11.3}, "V 3d": {"electrons_per_atom": 3.1, "centre_eV": -3.3, "lower_mark_eV": -4.3, "upper_mark_eV": -2.0}, "O 2p": {"electrons_per_atom": 4.5, "centre_eV": -3.55, "lower_mark_eV": -4.5, "upper_mark_eV": -1.4}, "Cl 3p": {"electrons_per_atom": 5.4, "centre_eV": -1.58, "lower_mark_eV": -3.2, "upper_mark_eV": -0.3}}, "shares_within_0.3_eV_of_the_valence_band_top_percent": {"Cl 3p": 98, "O 2p": 1, "V 3d": 1, "the rest": 1}, "shares_within_0.3_eV_of_the_conduction_band_bottom_percent": {"V 3d": 77, "Cl 3p": 21, "the rest": 2}, "shares_of_the_highest_filled_state_percent": {"Cl 3p": 98, "V 3d": 1, "the rest": 1}, "shares_of_the_lowest_empty_state_percent": {"V 3d": 81, "Cl 3p": 17, "the rest": 2}}, "structure": {"cell": {"a": 11.63, "b": 4.142, "c": 6.897, "beta": 108.37}, "sites": [["K", "2a", 0, 0, 0], ["V", "2b", 0, 0.4063, 0.5], ["O", "2b", 0, 0.026, 0.5], ["Cl", "4c", 0.1393, 0.5072, 0.3409], ["Cl", "4c", 0.147, 0.5054, 0.8042]], "relaxed_in": "r²SCAN+rVV10", "starting_structure": "a calculated one from the Alexandria database"}, "ground_state": {"method": "r²SCAN+rVV10", "program": "our DFT code", "energy_above_hull_meV_per_atom": 0, "magnetic_order": "none"}, "notes_on_the_results": {"notes": ["The highest energy at which K 3p holds most of the states is −11.33 eV, and the next band begins 6.40 eV above that.", "The remaining notes are on the crystal's structure and ground state.", "The crystal's strongest bonds, judged by their lengths, formed layers before its relaxation, and now form a three-dimensional network."]}, "run_times": {"this_property": ["Our DFT code, r²SCAN+rVV10 single point with density of states (7 atoms, 196 k-points, 1,764-point k-mesh for the density of states): 60 s on 16 vCPUs (Intel Xeon)."]}}